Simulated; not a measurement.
{"formula": "NdTeCl", "space_group": "P4/nmm", "property": "effective masses", "method": {"name": "r²SCAN+rVV10 without spin–orbit coupling or phonons, as the bare bands' conductivity masses, averaged over each edge's carriers at 300 K", "program": "Our DFT code and BoltzTraP2 26.3.1", "known_error": "We have no test with 4f electrons in the core, and in our tests against HSE06 with spin–orbit coupling, r²SCAN's mean masses were 8% off for the electrons of 12 semiconductors and 13% off for the holes of nine, which were mostly too light."}, "notes": ["A carrier's mass is the harmonic mean over directions.", "The distance to the next band is the least at one k-point, among the states within 0.1 eV of the edge.", "Spin–orbit coupling on its heavy atoms can change the masses markedly.", "Real 4f levels, which are left out, can lie within the gap, and then take the place of a band edge.", "Spin–orbit coupling splits a degenerate valence top, and can make the holes' density-of-states mass lighter.", "The remaining notes are on the crystal's structure and ground state.", "Nd is calculated as trivalent, with its 4f electrons held in the core, so their moment and levels are left out. Its PAW file is pslibrary's, regenerated with an added f projector that was set by agreement with VASP.", "With spin–orbit coupling a gap in r²SCAN+rVV10 is usually too narrow, so it needn't be nearer the real one than the gap without.", "The ground state's values with spin–orbit coupling are our DFT code's without it, plus the changes that VASP finds in r²SCAN, since our DFT code can't add it with our PAW files that hold 4f electrons in the core."], "caution": "The crystal's structure or ground state is in some doubt; see the notes after the results.", "values": {"electron_mass_mₑ": 0.38, "electron_masses_by_direction_mₑ": {"in the ab plane": 0.3, "along c": 0.81}, "electron_density_of_states_mass_mₑ": 0.42, "effective_density_of_conduction_states_at_300_K_per_cm3": 6.8e+18, "conduction_bottom_at": "Γ", "distance_to_the_next_conduction_band_eV": 1.32, "hole_mass_mₑ": 0.42, "hole_masses_by_direction_mₑ": {"in the ab plane": 0.3, "along c": 2.4}, "hole_density_of_states_mass_mₑ": 1.1, "effective_density_of_valence_states_at_300_K_per_cm3": 2.9e+19, "valence_top_at": "Γ", "distance_to_the_next_valence_band_eV": 0.0}, "structure": {"origin_choice": 2, "cell": {"a": 4.453, "c": 8.188}, "sites": [["Nd", "2c", 0.25, 0.25, 0.2393], ["Te", "2c", 0.25, 0.25, 0.6357], ["Cl", "2a", 0.75, 0.25, 0]], "relaxed_in": "r²SCAN+rVV10", "starting_structure": "a calculated one from the Materials Project"}, "ground_state": {"method": "r²SCAN+rVV10", "program": "our DFT code", "energy_above_hull_meV_per_atom": 0, "magnetic_order_without_4f_moments": "none"}, "repeats": [{"of": "a calculation of effective masses", "report": ["Carrier masses, on the structure that our DFT code relaxed, by BoltzTraP2 on VASP's bands in r²SCAN+rVV10 without spin–orbit coupling, whose gap is 0.71 eV. They are averaged over the carriers in all of a band edge's valleys at 300 K, with one relaxation time.", "Electrons, whose edge lies at Γ: 0.30 mₑ in the ab plane and 0.81 along c, with a harmonic mean of 0.38. Their density-of-states mass, with all bands and valleys, is 0.42 mₑ. At the edge's own wavevector, the next band lies 1.40 eV higher. Among the states within 0.1 eV of the edge, that vertical distance falls to about 1.33 eV.", "Holes, whose edge lies at Γ: 0.30 mₑ in the ab plane and 2.33 along c, with a harmonic mean of 0.42. Their density-of-states mass, with all bands and valleys, is 1.07 mₑ. Two bands meet at the edge.", "Each run chooses its own uniform k-mesh, which here has 405 points, so part of any difference from another run may be the mesh's.", "The f projector that our DFT code uses for Nd was set by agreement with VASP, so the two codes aren't wholly independent here."], "run_times": {"this_calculation": ["BoltzTraP2, band interpolation and Boltzmann transport (6 atoms, 4 bands, 529 irreducible k-points): 23 s on 4 vCPUs (Intel Xeon)."]}}], "notes_on_the_results": {"notes": ["Two bands meet at the valence top.", "The remaining notes are on the crystal's structure and ground state.", "The ground state's band edges weren't searched for again with spin–orbit coupling, so its gap with that may be too wide.", "At its size, the gap in r²SCAN+rVV10 is typically 20 to 40% too narrow, by our tests, and can be under half the real one."]}, "run_times": {"this_property": ["Our DFT code, r²SCAN+rVV10 single point with band energies, 2 runs (6 atoms, 128 k-points): 8 s (bands at 45 k-points) and 11 s (bands at 114 k-points) on 4 vCPUs (AMD EPYC).", "Our DFT code, r²SCAN+rVV10 single point with band energies, 4 runs (6 atoms, 128 k-points): from 7 s (bands at 240 k-points) to 8 s (bands at 320 k-points) on 16 vCPUs (AMD EPYC), summing to 30 s.", "BoltzTraP2, band interpolation and Boltzmann transport (6 atoms, 4 bands, 528 irreducible k-points): 23 s on 4 vCPUs (Intel Xeon).", "Together these used 11 vCPU-minutes."]}}